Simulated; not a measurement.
{"series": "The residual resistivity of Al (fcc) with Hf on sites of Al", "what_changes": "their number", "about": "These values are gathered from the members' own records, and the series may have further members that aren't given here. A pair of members is compared in the methods that have both. The methods disagree on it if two put it in opposite orders, each by more than any stated margin, and it's otherwise too close to tell if one is within that margin. Signs are counted likewise. A percentage is null where the mean size is within the margin. Agreement between methods doesn't show that they're right.", "quantities": [{"quantity": "the residual resistivity, in µΩ·cm", "methods_and_checks": ["The Kubo–Greenwood formula on plane-wave DFT in VASP, with our own extrapolation from an added scattering rate η to none, in three random supercells of about 200 sites, with their atoms at rest after relaxations by a learned potential and then PBEsol. The cells' scatter leaves a value unsure by several per cent or more, in all the methods alike, so close members' order is unsure. We didn't calculate whether a crystal would hold so much disorder. We compared about 680 of our results with about 3 defects for each 100 sites, in PBEsol, with the dilute limit by another method and program, which they needn't match exactly. In hosts with ample carriers, about 530 defects with no spin gave a median of 0.99 times that limit, with four fifths between 0.78 and 1.22 times, and all between 0.3 and 2.5. Another 70 weak scatterers, whose limit is under 5 µΩ·cm, gave 0.8 to 2.3 times, and 34 that were run with spin 0.2 to 1.9. In semimetals and other hosts with few carriers, 46 gave 0.1 to 3.3 times. That leaves out the cases that we call unresolved and ten whose guests lay in another place, and no larger amount was compared. The functionals share these errors, so their spread is no bound on them. This method narrowly passed its lab check on crystals. r²SCAN (or PBEsol, for three with moments) was off by a factor of 1.32 on average, where our limit for passing is 1.35, against the measured residual resistivities of 21 crystals with 2 to 26% of vacancies or solutes. It gave 0.6 to 1.3 times the measured value, but 3.5 times for one nitride whose perfect crystal is unstable. It put in the right order all ten pairs that differ only in amount, and whose measured values differ by over 20%. None had interstitials or exchanged atoms, and none was of NiAl, TiN, Ru, Mo, Rh or Ir."], "members": [{"member": "2.9 for each 100 of all its sites", "r²SCAN": 13.4, "PBEsol": 13.1, "LDA": 13.1}, {"member": "12.0 for each 100 of all its sites", "r²SCAN": 62.1, "PBEsol": 60.4, "LDA": 60.5}], "agreement": {"margin": 2.0, "all methods": {"on_each_member's_sign": {"agree": 2, "disagree": 0}, "on_each_pair's_order": {"agree": 1, "disagree": 0}}, "PBEsol against r²SCAN": {"on_each_member's_sign": {"agree": 2, "disagree": 0}, "on_each_pair's_order": {"agree": 1, "disagree": 0}, "mean_difference": -1.0, "mean_absolute_difference_as_percent_of_the_mean_size": 2.6, "mean_absolute_difference_in_changes_between_members_as_percent_of_their_mean_size": 2.9}, "LDA against r²SCAN": {"on_each_member's_sign": {"agree": 2, "disagree": 0}, "on_each_pair's_order": {"agree": 1, "disagree": 0}, "mean_difference": -0.95, "mean_absolute_difference_as_percent_of_the_mean_size": 2.5, "mean_absolute_difference_in_changes_between_members_as_percent_of_their_mean_size": 2.7}}}]}